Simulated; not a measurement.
{"formula": "Rb2CeNpN4", "space_group": "P2/m", "property": "band gap", "method": {"name": "HSE06, without phonons or spin–orbit coupling", "program": "dft", "known_error": "We have no test on such magnets, and in our tests on four magnetic dioxides of actinides HSE06 missed the measured gap by 0.3 eV on average."}, "notes": ["Whether the gap is direct is judged in the zone of the magnetic cell, which is twice as large as the crystal's primitive cell and folds its bands.", "Spin–orbit coupling, which is left out, splits a partly filled f shell, and may change this gap markedly.", "The remaining notes are on the crystal's structure and ground state.", "A partly filled 5f shell has several states in r²SCAN, and a calculation can end in one that is up to 0.1 eV per atom above the lowest, with another gap and another ranking of the magnetic orders.", "The ground state's moments on neptunium are the spins alone, without the orbital moments that spin–orbit coupling brings. The real moments on neptunium, and their order, may be quite different, or they may vanish.", "r²SCAN puts the filled 5f levels of neptunium too high and the empty ones too low, so the real gap may be much wider than r²SCAN's.", "r²SCAN can choose the wrong magnetic order, or give one to a crystal that really has none."], "structure": {"cell": {"a": 6.093, "b": 3.61, "c": 6.943, "beta": 106.47}, "sites": [["Rb", "1a", 0, 0, 0], ["Rb", "1e", 0.5, 0.5, 0], ["Ce", "1f", 0, 0.5, 0.5], ["Np", "1g", 0.5, 0, 0.5], ["N", "2m", 0.2538, 0, 0.6521], ["N", "2n", 0.2936, 0.5, 0.3446]], "relaxed_in": "r²SCAN", "starting_structure": "a calculated one from the Alexandria database"}, "values": {"band_gap_eV": 2.18, "gap_type": "direct", "least_direct_gap_eV": 2.18, "band_gap_with_spin_orbit_eV": null}, "ground_state": {"method": "r²SCAN", "program": "dft", "energy_above_hull_meV_per_atom": 0, "band_gap_eV": 1.1, "band_gap_with_spin_orbit_eV": 0.78, "magnetic_order": "antiferromagnetic"}, "notes_on_the_results": {"notes": ["HSE06 with spin–orbit coupling isn't set up here for magnets. The change that the coupling makes in r²SCAN would leave a gap of 1.86 eV, but what it does to this partly filled shell there needn't hold in HSE06."]}, "run_times": {"this_property": ["HSE06 single point with band energies, 2 runs (16 atoms, 30 k-points, bands at 5 k-points, spin-polarised): 5.5 to 5.9 min each on 16 vCPUs (Intel Xeon).", "PBEsol+U single point, 2 runs (16 atoms, 8 k-points, spin-polarised): 20 to 26 s each on 4 vCPUs (Intel Xeon).", "PBEsol+U search for the lowest filling of the orbitals (16 atoms, 8 k-points, spin-polarised, light settings): 25 s on 4 vCPUs (Intel Xeon).", "Together these used 3.1 vCPU-hours."]}}